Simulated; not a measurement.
{"formula": "HfSnO3", "space_group": "R-3", "property": "Seebeck coefficient against doping and temperature", "of": {"carriers": "electrons"}, "method": {"name": "Boltzmann equation at a constant relaxation time, on r²SCAN's bands with spin–orbit coupling and without rVV10", "program": "The DFT code and BoltzTraP2 26.3.1", "known_error": "In our only tests with gaps over 1 eV in r²SCAN, on three oxides and TiCoSb, whose gaps reach 2.2 eV, it fell short of all 14 measured coefficients, typically by a third."}, "notes": ["BoltzTraP2 interpolated the bands from 347 k-points that symmetry leaves distinct, and misses further points near the edges by about 1 meV.", "Each mass is that of one parabolic band with as many electrons and the same conductivity or Seebeck coefficient.", "The values without an axis are for grains of all orientations side by side.", "While one sign of carrier conducts, the coefficient depends on how the relaxation time changes with energy, and not on its length. The second set of values has scattering in proportion to the density of states, which in doped crystals missed measurements by more, nearly always falling short, and sometimes had the wrong sign.", "The highest power factor is sought among the dopings of 10¹⁷ to 10²¹ per cm³ that give the coefficient the carriers' own sign, and leave the Fermi level within 0.5 eV of the gap.", "Doping only moves the Fermi level in the static crystal's bands, which is crude at 10²¹ per cm³. Phonon drag and polarons are left out, and whether the crystal can be so doped or so heated isn't calculated.", "The remaining notes are on the crystal's structure and ground state.", "The gap in r²SCAN+rVV10 is typically 20 to 30% too narrow, by our tests."], "caution": "The crystal's structure or ground state is in some doubt; see the notes after the results.", "structure": {"cell": {"a": 5.376, "c": 20.384}, "sites": [["Hf", "6c", 0, 0, 0.1674], ["Sn", "6c", 0, 0, 0.3921], ["O", "18f", 0.0014, 0.3442, 0.5539]], "relaxed_in": "r²SCAN+rVV10", "starting_structure": "a calculated one from the Materials Project"}, "values": {"net_doping_per_cm3": [1e+18, 1e+19, 1e+20, 1e+21], "seebeck_coefficient_microvolt_per_K": {"300 K": [-676, -478, -281, -92], "600 K": [-735, -536, -338, -140], "900 K": [-767, -568, -370, -171]}, "seebeck_coefficient_with_scattering_by_density_of_states_microvolt_per_K": {"300 K": [-653, -455, -263, -87], "600 K": [-723, -525, -327, -132], "900 K": [-755, -556, -358, -160]}, "seebeck_coefficient_by_axis_microvolt_per_K": {"a": {"300 K": [-677, -479, -281, -92], "600 K": [-734, -535, -337, -138], "900 K": [-764, -566, -368, -169]}, "c": {"300 K": [-673, -475, -278, -95], "600 K": [-740, -541, -343, -149], "900 K": [-776, -577, -379, -182]}}, "conductivity_over_relaxation_time_1e18_per_ohm_m_s": {"300 K": [0.023, 0.23, 2.3, 22], "600 K": [0.022, 0.22, 2.2, 21], "900 K": [0.02, 0.2, 2.0, 19]}, "conductivity_over_relaxation_time_by_axis_1e18_per_ohm_m_s": {"a": {"300 K": [0.028, 0.28, 2.8, 27], "600 K": [0.027, 0.27, 2.6, 25], "900 K": [0.024, 0.24, 2.4, 23]}, "c": {"300 K": [0.013, 0.13, 1.2, 12], "600 K": [0.012, 0.12, 1.2, 11], "900 K": [0.011, 0.11, 1.1, 11]}}, "fermi_level_above_the_conduction_band_bottom_eV": {"300 K": [-0.14, -0.08, -0.02, 0.08], "600 K": [-0.33, -0.21, -0.09, 0.06], "900 K": [-0.54, -0.36, -0.18, 0.03]}, "conductivity_mass_in_electron_masses": {"300 K": [1.2, 1.2, 1.2, 1.3], "600 K": [1.3, 1.3, 1.3, 1.4], "900 K": [1.4, 1.4, 1.4, 1.5]}, "seebeck_mass_in_electron_masses": {"300 K": [4.1, 4.1, 4.1, 3.3], "600 K": [3.2, 3.2, 3.2, 2.8], "900 K": [2.8, 2.8, 2.7, 2.5]}, "highest_power_factor_over_relaxation_time_1e10_W_per_m_K2_s": {"300 K": 25, "600 K": 43, "900 K": 56}, "doping_at_that_power_factor_per_cm3": {"300 K": 4e+20, "600 K": 7e+20, "900 K": 9e+20}, "seebeck_coefficient_at_that_power_factor_microvolt_per_K": {"300 K": -168, "600 K": -176, "900 K": -181}, "gap_of_these_bands_eV": 2.51}, "ground_state": {"method": "r²SCAN+rVV10", "program": "dft", "energy_above_hull_meV_per_atom": 149, "magnetic_order": "none"}, "notes_on_the_results": {"notes": ["The bands have a gap of 2.51 eV, against a gap of 2.53 eV without spin–orbit coupling.", "Within 0.3 eV of their bottom, the conduction bands have minima at a point near k = (0.32, 0.26, 0.1) (6 valleys). Here k is in the reciprocal axes of the conventional cell. Valleys with a barrier of under 15 meV between them count as one.", "The remaining notes are on the crystal's structure and ground state.", "Learned potentials relaxed some other structures of this formula and put them higher, and DFT didn't calculate them, so one may still be lower."]}, "run_times": {"this_property": ["r²SCAN single point, 2 runs (10 atoms): 8 s (81 k-points) and 13 s (245 k-points) on 4 vCPUs (AMD EPYC).", "r²SCAN single point with band energies, 3 runs (10 atoms, 81 k-points): from 5 s (bands at 30 k-points) to 11 s (bands at 32 k-points) on 4 vCPUs (AMD EPYC), summing to 26 s.", "r²SCAN+SOC single point with band energies, 3 runs (10 atoms, 81 k-points): from 12 s (bands at 43 k-points) to 34 s (bands at 205 k-points) on 16 vCPUs (AMD EPYC), summing to 70 s.", "BoltzTraP2, band interpolation and Boltzmann transport (10 atoms, 4 bands, 347 irreducible k-points): 7 s on 4 vCPUs (AMD EPYC).", "BoltzTraP2, band interpolation and search for valleys (10 atoms, 4 bands, 347 irreducible k-points): 3 s on 4 vCPUs (AMD EPYC).", "Together these used 22 vCPU-minutes."]}}